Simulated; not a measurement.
{"property": "capture of carriers at a defect's level", "host": "4H-SiC", "formula": "SiC", "space_group": "P6_3mc", "defect": "Sc on a site of Si next to an interstitial C", "symbol": "Sc_Si–C_i", "level": "(0/-1)", "lies_on": "the quasi-cubic site of Si", "series": ["Capture at the levels of Sc_Si–C_i in 4H-SiC", "Capture at the (0/-1) level of Sc_Si in 4H-SiC, alone and with a neighbouring defect", "Capture at the (0/-1) level of C_i in 4H-SiC, alone and with a neighbouring defect"], "method": "Every value is calculated by DFT, and not measured, in our plane-wave PAW DFT code. Each is under its method's name: the screened hybrid HSE06; DD-r²SCAN, which is r²SCAN with a share of 1/ε∞ = 0.151 of unscreened exact exchange; the middle-range hybrid HISS; or plain r²SCAN, whose gap is too narrow. The cell has 160 sites, on r²SCAN's lattice, with a shifted 2×2×2 k-mesh and smooth cutoffs centred on 390 eV (HSE06, DD-r²SCAN, HISS and r²SCAN). Each charge's start came from a search of many sites, shapes and spins in r²SCAN and HSE06, on an earlier build. HSE06 relaxed those starts. To find two states that a downhill path joins, one charge's structure is then given the other charge and relaxed. Each method relaxed both states at those spins, and followed each along the line through the minima, with closed shells kept unpolarised. Lower electronic states were searched for at both minima's structures, and not at the other points. The points take a looser SCF tolerance than the default, which moved a test's energy by under 0.2 meV. Where the carrier leaves its orbital on the defect, the difference of the two curves is extended as a straight line. Levels have Kumagai and Oba's correction (Phys. Rev. B 89, 195205), and count from that method's own band edges. The ions beyond the cell are added, as a second vibration that a point charge displaces, to the relaxation energies, Huang–Rhys factors, light, barriers and cross-sections. Cross-sections follow Alkauskas, Yan and Van de Walle (Phys. Rev. B 90, 075202), on each method's anharmonic curves. All take HSE06's electron–phonon coupling with the bands within 26 meV of the edge, uncorrected for the cell's charge, and a point charge's Sommerfeld factor at HSE06's harmonic mean mass. That analysis is by our own code. There is no spin–orbit coupling, dispersion term, vibrational entropy or narrowing of the gap by vibrations.", "lab_check": {"result": "This kind missed most of the marks that were set before it was compared with measurements. Only its levels passed. The figures are HSE06's, mostly for Si, Ge and GaN, and no gate oxide or silicon nitride was checked.", "levels": "Passed in HSE06 and DD-r²SCAN, and missed in the other two. 55 of 57 were found, and missed by 0.13 eV on average (10% of the gap), and by up to 0.67. DD-r²SCAN's missed by 0.13, HISS's by 0.18 and r²SCAN's by 0.28. Differences within a host missed by 0.14 eV, which is 90% of their mean size, though those over 0.2 eV had the right sign in 93% of pairs. The only three in oxides (Ga₂O₃ and ZnO) were all about 0.4 eV too shallow (34 to 71% of their depth). HSE06's gaps of GaN and AlN are 8% too narrow, and the other hybrids' 5 to 16% too wide. Oxides' gaps may be further off.", "relaxation_energies": "Missed. 20 were too large by 0.17 eV on average (53% of the measured mean), as an offset and not a factor, and the other hybrids' were larger still. In GaN about 0.07 eV of that comes from how the measured ones are defined. Changes within a host were good to 28%, and those over 0.1 eV had the right sign in 96% of pairs. Ten phonon energies were 37% too low, largely as they leave out the ions beyond the cell.", "light": "Missed. All 16 energies were too low, by 0.45 eV on average (17%; DD-r²SCAN's missed by 12% and HISS's by 11%) and by up to 1.3 in ZnO, though changes over 0.2 eV within a host all had the right sign. Ten widths in GaN were within 11% on average, but their order was unreliable.", "cross_sections": "Missed badly. 30 of 44 got a value. The 16 that release under three times their relaxation energy were off by a median factor of 10, and by up to 10⁵. The other 14 were off by a median factor of about 6,000, and by up to 10¹⁰ or more, nearly all too low, as were all 7 at attractive centres.", "barriers": "Missed. The cross-sections' own had a value for only 11, which missed by 0.02 eV on average, or as much as their size. Of the 16 classical barriers on the curves, 8 were under 0.1 eV, and the rest were 0.12 to 2.3 eV. So a high barrier or a small cross-section here doesn't show that the real capture is slow."}, "known_error": "A random sample, of 69 levels of 25 defects, was repeated in HSE06 in a cell about twice as large, at one k-point. In gaps over 2 eV the levels moved by 0.3% of the gap on average, the relaxation energies by 1.5% of their mean and the barriers by 5% of theirs. In narrower gaps those were 1.3%, 7% and 27%, the last mostly in a few cases. Cross-sections typically moved under twofold, but at worst by over 10⁵ (in Ge). By the later, fuller set of those repeats, about one in nine distances between the minima, and one in seven Huang–Rhys factors, moved by 10% or more. Searching 26 crossings in all coordinates changed their barriers by about 20% of their mean, and lowered 5 by over 0.1 eV. In a small cell, VASP's HSE06 repeated 172 sums of the two relaxation energies to 0.3% of their mean in the wider gaps, and to 0.5% in the narrower. In one more it ended in another electronic state, and was 55% higher. A barrier that rests on an extended curve is rough. Searching 61 defects again, with three times the random moves, found a lower state at 7 of their 183 stable charges (4%).", "definitions": "Q is the mass-weighted distance along the straight line from the higher charge's minimum (x = 0) to the lower's (x = 1). A charge's relaxation energy is its energy at the other's structure above its own minimum. Its phonon energy is from the cell's curvature along Q about that minimum, and its Huang–Rhys factor counts the phonons in its relaxation. A barrier on the curves is the least classical energy at which the two states meet, with the carrier at its band's edge. Tunnelling or a crossing off the line can make a real activation energy far lower, and a repulsive centre's field adds to it. Marcus's is (released − λ)²/4λ, for the mean relaxation energy λ, where the two are within twofold. A capture is inverted if it releases more than the final charge's relaxation energy. Light's energies are vertical ones, between the level and that band's edge. They're given where they lie in the gap and both charges keep the carrier on the defect, and don't show that it glows. A width is at half height, for a Gaussian. It takes one vibration along the line for all those in the cell, and so is narrower than they would give wherever soft and stiff ones both take part. A cross-section is for direct capture by many phonons alone, into one final structure, and is the coefficient over √(3kT/m), with the density-of-states mass. It leaves out capture through excited or hydrogen-like states, other vibrations, Auger capture and light, so a real one can be far larger. The carrier is taken to be in its band, though many oxides trap holes by themselves. A host's atom between the sites, with an empty site beside it, has sometimes just swung aside by about 1 Å, with its bonds whole. A small v is a vacancy.", "notes_with_values_in_HSE06_unless_they_name_another_method": ["Some of these results are doubtful; see the notes after them."], "band_gap_eV": {"HSE06": 3.14, "DD-r²SCAN": 3.5, "HISS": 3.68, "r²SCAN": 2.61}, "level_above_valence_band_eV": {"HSE06": 2.04, "DD-r²SCAN": 2.21, "HISS": 2.36, "r²SCAN": 1.7}, "distance_between_the_minima_u½Å": {"HSE06": 1.11, "DD-r²SCAN": 1.1, "HISS": 1.1, "r²SCAN": 1.1}, "longest_move_of_an_atom_Å": {"HSE06": 0.1, "DD-r²SCAN": 0.1, "HISS": 0.1, "r²SCAN": 0.1}, "part_of_each_relaxation_energy_from_ions_beyond_the_cell_eV": 0.09, "states": [{"charge": 0, "net_spin_μB": 1, "structure_in_HSE06": "One Sc lies 0.42 Å from a 4-fold site of Si, with 6 C at 2.09 to 2.61 Å. One C lies 0.79 Å from a 4-fold site of C, with 1 C at 1.29 Å, 1 Si at 1.75 Å and 1 Sc at 2.18 Å. Those two atoms are 2.18 Å apart. Of the host's other atoms, these have drawn apart: Si–C from 1.89 to 2.81 Å.", "relaxation_energy_eV": {"HSE06": 0.57, "DD-r²SCAN": 0.58, "HISS": 0.64, "r²SCAN": 0.53}, "phonon_energy_meV": {"HSE06": 57, "DD-r²SCAN": 58, "HISS": 61, "r²SCAN": 54}, "Huang_Rhys_factor": {"HSE06": 9.3, "DD-r²SCAN": 9.3, "HISS": 9.8, "r²SCAN": 9.0}}, {"charge": -1, "net_spin_μB": 0, "structure_in_HSE06": "One Sc lies 0.34 Å from a 4-fold site of Si, with 6 C at 2.09 to 2.73 Å. Those two atoms are 2.09 Å apart. Of the host's other atoms, these have drawn apart: Si–C from 1.89 to 2.83 Å.", "relaxation_energy_eV": {"HSE06": 0.57, "DD-r²SCAN": 0.58, "HISS": 0.63, "r²SCAN": 0.53}, "phonon_energy_meV": {"HSE06": 59, "DD-r²SCAN": 61, "HISS": 63, "r²SCAN": 58}, "Huang_Rhys_factor": {"HSE06": 8.8, "DD-r²SCAN": 8.8, "HISS": 9.3, "r²SCAN": 8.3}}], "electron_capture": {"reaction": "Sc_Si–C_i(0) + e⁻ → Sc_Si–C_i(-1)", "centre": "neutral", "energy_released_eV": {"HSE06": 1.1, "DD-r²SCAN": 1.29, "HISS": 1.32, "r²SCAN": 0.91}, "barrier_on_the_curves_eV": {"r²SCAN": 0.08}, "Marcus's_barrier_eV": {"HSE06": 0.12, "DD-r²SCAN": 0.21, "HISS": 0.19, "r²SCAN": 0.07}, "emitted_light_eV": {"HSE06": 0.53, "DD-r²SCAN": 0.71, "HISS": 0.69, "r²SCAN": 0.38}, "its_width_at_0_K_eV": {"DD-r²SCAN": 0.46, "HISS": 0.48}, "absorbed_light_that_frees_the_carrier_eV": {"HSE06": 1.68, "DD-r²SCAN": 1.87, "HISS": 1.96, "r²SCAN": 1.44}, "direct_multiphonon_cross_section_at_300_K_cm²": {"HSE06": 5.1e-16, "DD-r²SCAN": 9.8e-17, "HISS": 1.6e-16, "r²SCAN": 1.5e-15}, "its_range_among_the_hybrids_in_decades": 0.7, "in_HSE06": {"coupling_eV_per_u½Å": 0.053, "coupling_taken_at": "Sc_Si–C_i(-1)", "Sommerfeld_factor_at_300_K": 1.0, "coefficient_at_300_K_cm³_per_s": 1e-08, "cross_section_cm²": {"150 K": 5.4e-16, "450 K": 6e-16}, "its_activation_energy_near_300_K_eV": 0.01}}, "hole_capture": {"reaction": "Sc_Si–C_i(-1) + h⁺ → Sc_Si–C_i(0)", "centre": "attractive", "energy_released_eV": {"HSE06": 2.04, "DD-r²SCAN": 2.21, "HISS": 2.36, "r²SCAN": 1.7}, "barrier_rests_on_an_extended_curve_in": "HSE06, DD-r²SCAN, HISS and r²SCAN", "Marcus's_barrier_eV": {"HSE06": 0.94, "DD-r²SCAN": 1.15, "HISS": 1.17, "r²SCAN": 0.64}, "emitted_light_eV": {"HSE06": 1.46, "DD-r²SCAN": 1.63, "HISS": 1.72, "r²SCAN": 1.16}, "its_width_at_0_K_eV": {"HSE06": 0.46, "DD-r²SCAN": 0.47, "HISS": 0.5, "r²SCAN": 0.44}, "absorbed_light_that_frees_the_carrier_eV": {"HSE06": 2.61, "DD-r²SCAN": 2.79, "HISS": 2.99, "r²SCAN": 2.23}, "doubts_on_the_cross_section": "In HSE06 the capture releases over three times its relaxation energy, where one vibration gives far too little, and other routes usually take over. An attractive centre often captures much faster through its hydrogen-like states.", "direct_multiphonon_cross_section_at_300_K_cm²": {"HSE06": 2.2e-20, "DD-r²SCAN": 1.6e-21, "HISS": 1.1e-21, "r²SCAN": 1.1e-18}, "its_range_among_the_hybrids_in_decades": 1.3, "in_HSE06": {"coupling_eV_per_u½Å": 0.024, "coupling_taken_at": "Sc_Si–C_i(0)", "Sommerfeld_factor_at_300_K": 13.0, "coefficient_at_300_K_cm³_per_s": 2e-13, "cross_section_cm²": {"150 K": 1.8e-20, "450 K": 5.4e-20}, "its_activation_energy_near_300_K_eV": 0.04}}, "agreement_between_methods": {"the_level_lies": {"in the gap's upper half": "HSE06, DD-r²SCAN, HISS and r²SCAN"}, "the_lower_barrier_on_the_curves_is": {"the electron's": "HSE06, DD-r²SCAN, HISS and r²SCAN"}, "the_electron's_capture_is": {"inverted": "HSE06, DD-r²SCAN, HISS and r²SCAN"}, "the_hole's_capture_is": {"inverted": "HSE06, DD-r²SCAN, HISS and r²SCAN"}, "range_of_λ_among_the_hybrids_as_percent_of_its_mean": 10}, "atoms_in_HSE06": {"orbital_that_takes_the_carrier": "By Löwdin's projections at x = 0.5 and one k-point, which can make like atoms differ, it has 30% on C2 (mostly p), 20% on Sc1 (mostly d) and 19% on C1 (mostly p), and 3% on the half of the atoms that is furthest from the defect.", "bonds_and_near_distances_that_change_most_Å_from_0_to_-1": ["C2–Sc1 2.342 → 2.157", "C6–Sc1 2.614 → 2.728", "C1–Sc1 2.175 → 2.095", "C1–C2 1.291 → 1.351", "C5–Sc1 2.103 → 2.137", "Si2–C2 1.861 → 1.829"], "columns": "atom | place at x = 0, in Å from the defect's middle | move to x = 1, in Å | moments at x = 0 and 1, in μB | Bader charges likewise", "nearest_atoms": ["Sc1 | -0.33 -0.19 -1.02 | -0.01 -0.01 0.08 | 0.16 0.00 | 1.75 1.72", "C1 | 0.33 0.19 1.02 | 0.08 0.04 -0.05 | 0.20 0.00 | -0.97 -1.09", "C2 | -0.77 -0.44 1.27 | 0.02 0.01 -0.10 | 0.26 0.00 | -1.37 -1.71", "Si1 | 1.59 0.92 2.00 | -0.01 0.00 0.04 | 0.06 0.00 | 2.88 2.86", "C3 | -0.30 1.88 -1.29 | -0.01 0.00 -0.02 | 0.01 0.00 | -2.75 -2.78", "C4 | 1.48 -1.20 -1.29 | 0.00 -0.01 -0.02 | 0.01 0.00 | -2.75 -2.78", "C5 | -2.13 -1.23 -1.31 | -0.02 -0.01 -0.05 | 0.03 0.00 | -2.78 -2.81", "Si2 | -0.39 -2.13 1.95 | -0.01 0.07 -0.02 | 0.03 0.00 | 2.87 2.86", "C6 | -0.31 -0.18 -3.63 | 0.00 0.00 -0.03 | 0.00 0.00 | -2.81 -2.82"]}, "curves_in_HSE06": {"columns": "x | Q in u½Å | the cell's energy in eV above its own minimum, of Sc_Si–C_i(0) | of Sc_Si–C_i(-1). Brackets mark a point that the curve leaves out, as one charge's electrons are changing their state there or before it, and a dash one that wasn't obtained.", "points": ["-2.84 | -3.14 | 2.907 | –", "-1.77 | -1.96 | 1.214 | (2.854)", "-1.14 | -1.26 | 0.591 | 1.975", "-0.54 | -0.60 | 0.136 | 1.092", "0.00 | 0.00 | 0.000 | 0.480", "0.25 | 0.28 | 0.030 | 0.275", "0.50 | 0.55 | 0.120 | 0.125", "0.75 | 0.83 | 0.271 | 0.032", "1.00 | 1.11 | 0.486 | 0.000", "1.53 | 1.69 | 1.149 | 0.150", "2.05 | 2.26 | (2.070) | 0.616", "3.06 | 3.39 | – | 2.627"]}, "host_crystal": {"primitive_cell_Å": ["3.0779 0.0000 0.0000", "-1.5390 2.6655 0.0000", "0.0000 0.0000 10.0772"], "supercell_matrix": [[0, 4, 0], [2, -1, -1], [-5, -2, 0]], "nearest_image_Å": 12.3, "means_over_directions_in_r²SCAN": {"optical_permittivity": 6.64, "static_permittivity": 10.0, "mean_longitudinal_optical_phonon_meV": 121}, "masses_of_one_band_and_valley_in_HSE06": {"electron": {"density_of_states": 0.35, "harmonic_mean": 0.34}, "hole": {"density_of_states": 1.6, "harmonic_mean": 0.68}}}, "notes_on_the_results": {"notes_with_values_in_HSE06_unless_they_name_another_method": ["This Sc_Si–C_i(-1) lies 0.06 eV above the lowest that was found at that charge. The level between the two charges' lowest states is at 1.98 eV from the valence band's edge."]}, "run_times": ["HSE06 relaxation and search for lower electronic states in our DFT code, 3 runs (161 atoms): 21 to 35 s each on one H100.", "HSE06 in our DFT code: both charges' relaxations, the points of both curves, and the searches for lower electronic states (161 atoms): 251 s on one H100.", "HSE06 relaxation of the perfect supercell, and band edges in the primitive cell, in our DFT code (160 atoms): 12 s on one H200.", "HSE06 electron–phonon couplings with the band edges in our DFT code (161 atoms): 108 s on one H100.", "DD-r²SCAN in our DFT code: both charges' relaxations, the points of both curves, and the searches for lower electronic states (161 atoms): 253 s on one H100.", "DD-r²SCAN relaxation of the perfect supercell, and band edges in the primitive cell, in our DFT code (160 atoms): 15 s on one H100.", "HISS in our DFT code: both charges' relaxations, the points of both curves, and the searches for lower electronic states (161 atoms): 369 s on one H100.", "HISS relaxation of the perfect supercell, and band edges in the primitive cell, in our DFT code (160 atoms): 33 s on one H200.", "r²SCAN in our DFT code: both charges' relaxations, the points of both curves, and the searches for lower electronic states (161 atoms): 941 s on 32 vCPUs (AMD EPYC 9755).", "r²SCAN relaxation of the perfect supercell, and band edges in the primitive cell, in our DFT code (160 atoms): 17 s on 32 vCPUs (AMD EPYC)."]}